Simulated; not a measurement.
{"conductor": "Cu (fcc)", "boundary": "Σ5 (210)[001] symmetric tilt boundary", "disorientation_deg": 36.9, "guest": "H", "series": ["The resistance that guests add to the Σ5 (210)[001] symmetric tilt boundary of Cu (fcc)", "The resistance that H adds to conductors' grain boundaries"], "method": "Landauer transmission at zero bias between two semi-infinite perfect crystals, from plane-wave PAW DFT in our DFT code, in r²SCAN, PBEsol and LAK (the meta-GGA of Lebeda, Aschebrock and Kümmel), all on one structure. The junction's potential comes from a slab of 62 atoms, with about 15 Å or more of each crystal, k-points that span 38 Å or more, a Gaussian smearing of 0.1 eV and no search for lower electronic states. The program then solved that slab again with Fermi–Dirac occupations at 300 K, on k-points that it chose for an error of 1% in the resistance (612 inequivalent ones in r²SCAN, where the table of runs counts the first run's). Each crystal's potential comes from a bulk run of its own. The plane waves fade out smoothly around 510 eV in r²SCAN, 480 eV in PBEsol and 570 eV in LAK. The conductance per area, G, is averaged over the electrons' energies at 300 K, with the atoms at rest, and is summed over 1,708 inequivalent k-points in r²SCAN, which the program refined. With G₁ and G₂ the perfect crystals' ballistic conductances, the specific resistance is 1/G − (1/G₁ + 1/G₂)/2, a formula that takes the arriving electrons' directions to be randomised. 1 fΩ m² is 10⁻¹⁵ Ω m². Those sizes and methods are of the cell with 7.0 guests per nm². The clean boundary has the same cutoffs, in its own repeat.", "structure_found_by": "The clean boundary is flat, ordered and at 0 K. 1,082 trials on interatomic potentials, ranked by the learned potential PET-MAD, proposed its forms. r²SCAN relaxed the best in a periodic bicrystal, whose boundaries are about 12 Å apart, and this is the lowest that ended soundly, or the simplest that ties with it. It was then set between two perfect crystals at r²SCAN's lattice, which were held at the offset of that bicrystal's grains, and r²SCAN relaxed the 19 Å between them again, in a slab with about 7 Å or more of each. At 1.17 guests per nm², a learned potential proposed the guest's sites, r²SCAN relaxed 7 of them, and the lowest sound one was taken. Each denser cell starts from that site in a smaller repeat, with no new search, so it needn't be the lowest form at its coverage, and whether it would form wasn't calculated. Every cell was relaxed as a bicrystal with guests at one of its two boundaries, whose grains could part and slide, and then between perfect crystals as the clean one was. The guests are an ordered array, and not a random one. The dilute guest had no moment over 0.1 μB, so no cell has spin.", "tests": "On 15 ordered grain boundaries in 11 conductors, 25 Å of each crystal in the slab changed the resistance by at most 0.5%. Relaxing a region about 10 Å thicker around each of those boundaries changed its resistance by at most 2%. As a second code, SIESTA with TBtrans repeated 200 of our smaller ordered boundaries in PBEsol, on the same structures and by the same formula. Of those, 95 had a guest, and 183 were drawn at random. It gave no result on 2 more. Our DFT code's whole resistance differed from SIESTA's by a median 1.3%, and by at most 20%. In seven null tests, in which the guest was the host's own atom in a shaken supercell, the resistance came within 1.5% of the clean boundary's, and our margin for a real change is twice that. Without the refined run, what the guests add in the main method moved by a median 0.2% of the clean boundary's resistance, and by at most 3%, in 51 cells of 19 cases. A null test at copper's coherent twin was then 3.6% off, so without that run the margin is 7% at a boundary that reflects under a tenth.", "lab_check": "We found no usable measurement of what a known amount of an impurity adds to a boundary's resistance. On elemental metals' clean boundaries this method missed its lab check, as in earlier studies, since real polycrystals resisted up to several times as much.", "the_dilute_site": {"about": "In r²SCAN, PBEsol and RPBE, on r²SCAN's structures, scaled to each method's lattice, at a fixed length and at 0 K. A negative energy favours the boundary over the guest's lowest site in the bulk. In 20 tests, twice the area moved such an energy by about 0.04 eV on average (3 to 6% of the mean size), and by 0.2 eV at most. The lab check above isn't of these energies.", "sort": "an added atom", "distance_from_the_boundary's_plane_A": 0.0, "segregation_energy_eV": {"r²SCAN": -0.28, "PBEsol": -0.26, "RPBE": -0.21}}, "by_coverage": [{"guests_per_nm2": 1.17, "guests'_spacing_along_their_rows_and_between_those_A": [8.8, 9.8], "results": {"r²SCAN": {"specific_resistance_fOhm_m2": 0.165, "conductance_per_fOhm_m2": 0.9709, "perfect_crystal's_ballistic_conductance_per_fOhm_m2": 1.16, "percent_of_channels_reflected": 16.1, "program's_estimate_of_the_k_sum's_error_in_the_conductance_percent": 0.5}, "PBEsol": {"specific_resistance_fOhm_m2": 0.16, "conductance_per_fOhm_m2": 0.9779, "perfect_crystal's_ballistic_conductance_per_fOhm_m2": 1.16, "percent_of_channels_reflected": 15.6, "program's_estimate_of_the_k_sum's_error_in_the_conductance_percent": 0.5}, "LAK": {"specific_resistance_fOhm_m2": 0.172, "conductance_per_fOhm_m2": 0.9633, "perfect_crystal's_ballistic_conductance_per_fOhm_m2": 1.15, "percent_of_channels_reflected": 16.6, "program's_estimate_of_the_k_sum's_error_in_the_conductance_percent": 0.6}}, "clean_boundary's_specific_resistance_fOhm_m2": {"r²SCAN": 0.142, "PBEsol": 0.14, "LAK": 0.146}, "added_resistance_fOhm_m2": {"r²SCAN": 0.023, "PBEsol": 0.02, "LAK": 0.026}, "added_as_percent_of_the_clean": {"r²SCAN": 17, "PBEsol": 14, "LAK": 18}, "agreement": "All 3 methods with a value have it raise the resistance, by 14% to 18%.", "in_r²SCAN": {"guest's_neighbours_within_1.25_times_its_shortest_bonds_A": {"Cu": [1.82, 1.82, 1.85, 1.86, 2.0, 2.0]}, "widening_over_the_clean_boundary_A": 0.03, "grains'_slide_from_the_start_A": 0.0, "largest_change_in_a_distance_under_3.5_A_from_the_start_A": 0.0, "guest's_Bader_charge_e": -0.29}}, {"guests_per_nm2": 3.5, "guests'_spacing_along_their_rows_and_between_those_A": [4.4, 6.5], "results": {"r²SCAN": {"specific_resistance_fOhm_m2": 0.224, "conductance_per_fOhm_m2": 0.9188, "perfect_crystal's_ballistic_conductance_per_fOhm_m2": 1.16, "percent_of_channels_reflected": 20.6, "program's_estimate_of_the_k_sum's_error_in_the_conductance_percent": 0.4}, "PBEsol": {"specific_resistance_fOhm_m2": 0.211, "conductance_per_fOhm_m2": 0.9318, "perfect_crystal's_ballistic_conductance_per_fOhm_m2": 1.16, "percent_of_channels_reflected": 19.6, "program's_estimate_of_the_k_sum's_error_in_the_conductance_percent": 0.4}, "LAK": {"specific_resistance_fOhm_m2": 0.236, "conductance_per_fOhm_m2": 0.907, "perfect_crystal's_ballistic_conductance_per_fOhm_m2": 1.15, "percent_of_channels_reflected": 21.4, "program's_estimate_of_the_k_sum's_error_in_the_conductance_percent": 0.5}}, "clean_boundary's_specific_resistance_fOhm_m2": {"r²SCAN": 0.142, "PBEsol": 0.14, "LAK": 0.146}, "added_resistance_fOhm_m2": {"r²SCAN": 0.082, "PBEsol": 0.071, "LAK": 0.09}, "added_as_percent_of_the_clean": {"r²SCAN": 58, "PBEsol": 51, "LAK": 62}, "agreement": "All 3 methods with a value have it raise the resistance, by 51% to 62%.", "in_r²SCAN": {"guest's_neighbours_within_1.25_times_its_shortest_bonds_A": {"Cu": [1.8, 1.8, 1.86, 1.86, 2.02, 2.02]}, "widening_over_the_clean_boundary_A": 0.09, "grains'_slide_from_the_start_A": 0.0, "largest_change_in_a_distance_under_3.5_A_from_the_start_A": 0.24, "guest's_Bader_charge_e": -0.29}}, {"guests_per_nm2": 7.0, "guests'_spacing_along_their_rows_and_between_those_A": [3.6, 4.0], "results": {"r²SCAN": {"specific_resistance_fOhm_m2": 0.293, "conductance_per_fOhm_m2": 0.8642, "perfect_crystal's_ballistic_conductance_per_fOhm_m2": 1.16, "percent_of_channels_reflected": 25.4, "program's_estimate_of_the_k_sum's_error_in_the_conductance_percent": 0.4}, "PBEsol": {"specific_resistance_fOhm_m2": 0.275, "conductance_per_fOhm_m2": 0.8795, "perfect_crystal's_ballistic_conductance_per_fOhm_m2": 1.16, "percent_of_channels_reflected": 24.2, "program's_estimate_of_the_k_sum's_error_in_the_conductance_percent": 0.5}, "LAK": {"specific_resistance_fOhm_m2": 0.309, "conductance_per_fOhm_m2": 0.8504, "perfect_crystal's_ballistic_conductance_per_fOhm_m2": 1.15, "percent_of_channels_reflected": 26.3, "program's_estimate_of_the_k_sum's_error_in_the_conductance_percent": 0.5}}, "clean_boundary's_specific_resistance_fOhm_m2": {"r²SCAN": 0.142, "PBEsol": 0.14, "LAK": 0.146}, "added_resistance_fOhm_m2": {"r²SCAN": 0.151, "PBEsol": 0.135, "LAK": 0.163}, "added_as_percent_of_the_clean": {"r²SCAN": 107, "PBEsol": 97, "LAK": 112}, "agreement": "All 3 methods with a value have it raise the resistance, by 97% to 112%.", "in_r²SCAN": {"guest's_neighbours_within_1.25_times_its_shortest_bonds_A": {"Cu": [1.79, 1.79, 1.81, 1.81, 2.08, 2.09]}, "widening_over_the_clean_boundary_A": 0.19, "grains'_slide_from_the_start_A": 0.01, "largest_change_in_a_distance_under_3.5_A_from_the_start_A": 0.13, "guest's_Bader_charge_e": -0.29}}], "the_boundary": {"about": "In r²SCAN, for the clean boundary in the periodic bicrystal. A bond joins atoms within 3.05 Å. An atom is disturbed if its neighbours lie, as a root mean square, over a tenth of the shortest bond from their places in either grain.", "lattice_constants_A": [3.576, 3.576, 3.576], "energy_J_m2": 0.999, "excess_volume_A3_per_A2": 0.35, "repeat's_area_A2": 14.3, "the_boundary's_plane_is": "a mirror", "disturbed_atoms_per_nm2": 35.0, "net_bonds_missing_per_nm2": 21.0, "shortest_distances_A": {"bicrystal": {"Cu–Cu": 2.27}, "bulk": {"Cu–Cu": 2.53}}}, "structure_at_7.0_guests_per_nm2": {"guest's_place_among_the_atoms_between_counted_from_0": 12, "repeat_in_the_plane_A": [[3.5757, 0.0, 0.0], [-1.7878, 3.9977, 0.0]], "lower_crystal": {"fills_the_heights_below_A": 2.985, "vectors_A": [[-3.5757, 0.0, 0.0], [-1.7878, -3.9977, 0.0], [-1.7878, -1.5991, 0.7995]], "atoms_A": [["Cu", 0.892, 0.791, 5.783]]}, "atoms_between_A": [["Cu", 0.892, 1.588, 3.38], ["Cu", 0.892, 3.986, 4.188], ["Cu", -0.895, 2.384, 4.98], ["Cu", 0.892, 0.784, 5.785], ["Cu", 0.892, 3.178, 6.583], ["Cu", 2.68, 1.578, 7.382], ["Cu", -0.896, 3.976, 8.186], ["Cu", 0.892, 2.387, 8.977], ["Cu", 2.68, 0.756, 9.781], ["Cu", -0.896, 3.173, 10.649], ["Cu", 0.892, 1.596, 11.266], ["Cu", 2.68, -0.005, 12.437], ["H", 0.892, 0.25, 12.44], ["Cu", 0.892, 1.599, 13.609], ["Cu", -0.896, 3.177, 14.226], ["Cu", 2.68, 0.76, 15.095], ["Cu", 0.892, 2.392, 15.898], ["Cu", 0.892, -0.016, 16.689], ["Cu", 2.68, 1.584, 17.493], ["Cu", 0.892, 3.185, 18.292], ["Cu", 0.892, 0.792, 19.091], ["Cu", -0.896, 2.392, 19.896], ["Cu", 2.68, -0.003, 20.687], ["Cu", 0.892, 1.598, 21.495]], "upper_crystal": {"fills_the_heights_above_A": 21.89, "vectors_A": [[3.5757, 0.0, 0.0], [1.7878, 3.9977, 0.0], [1.7878, 1.5991, 0.7995]], "atoms_A": [["Cu", 0.892, 3.199, 18.292]]}}, "run_times": ["r²SCAN relaxation between two leads, in our DFT code, 2 runs (41 to 42 atoms): 29 to 167 s each on 16 vCPUs (AMD EPYC).", "r²SCAN relaxation of a bicrystal and its third vector, in our DFT code, 2 runs (180 to 181 atoms): 16 to 18 s each on one H200.", "r²SCAN relaxation between two leads, in our DFT code, 2 runs (83 to 247 atoms): 17 to 33 s each on one H200.", "r²SCAN transmission in our DFT code, 2 runs (123 to 367 atoms): 334 to 5,895 s each on one H200.", "PBEsol transmission in our DFT code, 2 runs (123 to 367 atoms): 317 to 5,390 s each on one H200.", "LAK transmission in our DFT code, 2 runs (123 to 367 atoms): 256 to 6,929 s each on one H200.", "r²SCAN transmission in our DFT code, 2 runs (61 to 62 atoms): 3,770 to 10,649 s each on 32 vCPUs (AMD EPYC).", "PBEsol transmission in our DFT code, 2 runs (61 to 62 atoms): 4,529 to 8,647 s each on 32 vCPUs (AMD EPYC).", "LAK transmission in our DFT code, 2 runs (61 to 62 atoms): 4,638 to 14,277 s each on 32 vCPUs (AMD EPYC).", "r²SCAN relaxation of a bicrystal and its third vector, in our DFT code, 4 runs (30 to 61 atoms): 11 to 66 s each on 16 vCPUs (AMD EPYC)."]}